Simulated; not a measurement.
{"formula": "RbGdMnTe3", "space_group": "Cmcm", "property": "electric field gradients and quadrupole couplings", "method": {"name": "r²SCAN+rVV10", "program": "dft", "known_error": "In our tests on 74 crystals, none a known magnet or with a U, 83 quadrupole couplings lay typically 10% from the measured ones, but small ones can be far off, and in four salts with nearly degenerate d orbitals Fe's Mössbauer splittings were mostly 1.6 to 3 times too large."}, "notes": ["The gradients are for atoms at rest. Vzz is the tensor's principal value of largest size. A coupling is the size of eQVzz/h, for the isotope's tabulated quadrupole moment Q (Stone, IAEA, INDC(NDS)-0833, 2021). A site's number counts its element's sites in the structure's order.", "Spin–orbit coupling is left out, which can move the gradients at and beside Gd and Te. In our tests it moved some heavy elements' by next to nothing, and Bi's in Bi₂Se₃ by over half.", "The gradient at Gd is less sure than the known error says: in our tests on three metals, Gd's was 0.4 to 1.6 times the measured one.", "The gradients are those of the magnetic state, whose order, uneven filling of the orbitals or slight distortion can give a site a gradient or an asymmetry that the structure's symmetry forbids. Where it makes a site's atoms differ, the largest is given. An NQR line leaves out the hyperfine field of that order, which would split it.", "The remaining notes are on the crystal's structure and ground state.", "Without a U, the gap in r²SCAN+rVV10 of a compound with moments on an open d shell can be several times too narrow.", "With spin–orbit coupling a gap in r²SCAN+rVV10 is usually too narrow, so it needn't be nearer the real one than the gap without.", "r²SCAN+rVV10 can choose the wrong magnetic order, or give one to a crystal that really has none."], "caution": "Some of these results are doubtful; see the notes after them.", "values": {"sites": {"Rb": {"Vzz_1e21_V_per_m2": -0.36, "asymmetry": 0.81, "isotope": "87Rb", "quadrupole_coupling_size_MHz": 1.17, "highest_NQR_line_MHz": 0.645}, "Gd": {"Vzz_1e21_V_per_m2": 5.49, "asymmetry": 0.06, "isotope": "155Gd", "quadrupole_coupling_size_MHz": 168, "highest_NQR_line_MHz": 84.3}, "Mn": {"Vzz_1e21_V_per_m2": -2.42, "asymmetry": 0.19, "Vzz_axis": "along c", "isotope": "55Mn", "quadrupole_coupling_size_MHz": 19.3, "highest_NQR_line_MHz": 5.75}, "Te1": {"Vzz_1e21_V_per_m2": 7.17, "asymmetry": 0.18}, "Te2": {"Vzz_1e21_V_per_m2": 9.82, "asymmetry": 0.1}}}, "structure": {"cell": {"a": 4.448, "b": 15.92, "c": 11.76}, "sites": [["Rb", "4c", 0, 0.2538, 0.25], ["Gd", "4a", 0, 0, 0], ["Mn", "4c", 0, 0.5383, 0.25], ["Te", "4c", 0, 0.9356, 0.25], ["Te", "8f", 0, 0.37, 0.5578]], "relaxed_in": "r²SCAN+rVV10", "starting_structure": "a calculated one from the Open Quantum Materials Database"}, "ground_state": {"method": "r²SCAN+rVV10", "program": "dft", "energy_above_hull_meV_per_atom": 0, "magnetic_order": "antiferromagnetic"}, "notes_on_the_results": {"notes": ["By Löwdin's projections, Mn's d orbitals hold 5.41 electrons, and dxy + dx²−y² − (dxz + dyz)/2 − dz² is −0.03, with z along the axis of Vzz. These counts move charge from anions to cations, so they compare only between sites with like neighbours, and to about 0.03 electron. A positive imbalance makes Vzz more positive, but uneven p orbitals, which aren't counted, often outweigh it.", "Where the asymmetry is near 1, Vzz's sign and axis say little.", "The remaining notes are on the crystal's structure and ground state.", "In its magnetic order, a distortion shifts atoms by up to 0.02 Å, which is averaged out in the structure that is given.", "The ground state's band edges weren't searched for again with spin–orbit coupling, so its gap with that may be too wide."]}, "run_times": {"this_property": ["r²SCAN+rVV10 single point with electric field gradients (24 atoms, 48 k-points, spin-polarised): 5.4 min on 16 vCPUs (Intel Xeon).", "r²SCAN+rVV10 single point (24 atoms, 48 k-points, spin-polarised): 8.2 min on 16 vCPUs (Intel Xeon).", "Together these used 3.6 vCPU-hours."]}}